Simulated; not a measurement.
{"formula": "Rb2IrF6", "space_group": "P-3m1", "property": "band gap", "method": {"name": "HSE06, without phonons or spin–orbit coupling", "program": "The DFT code (and the DFT code for the ground state's spin–orbit coupling)", "known_error": "In our one test on a magnet of a 4d or 5d metal HSE06's gap was about 2 eV wider than the measured one, and in 44 magnetic insulators of 3d metals it missed by 0.7 eV on average."}, "notes": ["Whether the gap is direct is judged in the zone of the magnetic cell, which is twice as large as the crystal's primitive cell and folds its bands.", "Spin–orbit coupling, which is left out, may change this gap.", "An atomic sphere holds only a third to three quarters of a 4d or 5d ion's spin.", "The remaining notes are on the crystal's structure and ground state.", "The magnetic orders were compared without spin–orbit coupling, which is strong on Ir, and can change which is lowest.", "r²SCAN can choose the wrong magnetic order, or give one to a crystal that really has none."], "caution": "The crystal's structure or ground state is in some doubt; see the notes after the results.", "structure": {"cell": {"a": 5.952, "c": 4.767}, "sites": [["Rb", "2d", "1/3", "2/3", 0.2887], ["Ir", "1a", 0, 0, 0], ["F", "6i", 0.1581, 0.8419, 0.7756]], "relaxed_in": "r²SCAN", "starting_structure": "a measured one from the Crystallography Open Database"}, "values": {"band_gap_eV": 2.14, "gap_type": "indirect", "least_direct_gap_eV": 2.21, "band_gap_with_spin_orbit_eV": null, "sizes_of_the_largest_moments_within_atomic_spheres_μB": {"Ir": 0.55}}, "ground_state": {"method": "r²SCAN", "program": "The DFT code, and the DFT code for spin–orbit coupling, in r²SCAN's locally collinear form", "energy_above_hull_meV_per_atom": 0, "band_gap_eV": 0.55, "band_gap_with_spin_orbit_eV": 0.79, "magnetic_order": "antiferromagnetic"}, "notes_on_the_results": {"notes": ["HSE06 with spin–orbit coupling isn't set up here for magnets. The change that the coupling makes in r²SCAN would leave a gap of 2.38 eV, but what it does to this partly filled shell there needn't hold in HSE06.", "The remaining notes are on the crystal's structure and ground state.", "Learned potentials relaxed some other structures of this formula and put them higher, and DFT didn't calculate them, so one may still be lower.", "Spin–orbit coupling takes the ground state's largest spin moment from 0.53 to 0.05 μB.", "The two runs' gaps are 0.81 eV with the coupling and 0.57 eV without it, and the gap that is given adds that change to the ground state's own.", "With spin–orbit coupling, Ir's spin density can point many ways within each atom, and r²SCAN has no unique form for that. The run with it takes the locally collinear form, which follows the spin's direction at each point. The gap and Ir's spin can depend strongly on that choice, and on the code. The projected form, which is the DFT code's default and takes only the spin along one axis, tends to give narrower gaps, and the multicollinear form wider ones. None is known to be the most accurate."]}, "run_times": {"this_property": ["HSE06 single point with band energies (18 atoms, 36 k-points, bands at 3 k-points, spin-polarised): 40 s on 16 vCPUs (AMD EPYC)."]}}